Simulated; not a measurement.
{"formula": "Nb3Ir5", "space_group": "Cmmm", "property": "plasma frequency and Fermi velocity", "method": {"name": "r²SCAN", "program": "The DFT code and BoltzTraP2 26.3.1", "known_error": "In our tests on 28 metals, its plasma frequencies missed the measured ones by 13% in the median and were mostly too high, most of all in the magnets Fe and FeSn, at 1.7 and 2.6 times the measured."}, "notes": ["BoltzTraP2 interpolated the bands from 4709 irreducible k-points. The sums over the Fermi surface are at 300 K, without spin–orbit coupling, averaged over magnetic domains. The plasma frequency is Drude's, unscreened. All electrons are taken to have one mean free path λ, which isn't calculated. Correlations that make electrons heavier are left out.", "These are the figures of the magnetic order that is given, and can change much with that order."], "caution": "The crystal's structure or ground state is in some doubt; see the notes after the results.", "structure": {"cell": {"a": 7.781, "b": 8.01, "c": 3.961}, "sites": [["Nb", "2a", 0, 0, 0], ["Nb", "4j", 0, 0.2676, 0.5], ["Ir", "2b", 0.5, 0, 0], ["Ir", "4e", 0.25, 0.25, 0], ["Ir", "4h", 0.2463, 0, 0.5]], "relaxed_in": "r²SCAN", "starting_structure": "a calculated one from the Alexandria database"}, "values": {"plasma_frequency_eV": 4.06, "rms_fermi_velocity_1e5_m_per_s": 4.14, "resistivity_times_mean_free_path_1e-16_ohm_m2": 14.2, "lowest_plasma_frequency_eV": 3.79, "highest_plasma_frequency_eV": 4.2, "resistivity_times_mean_free_path_along_best_axis_1e-16_ohm_m2": 13.6, "resistivity_times_mean_free_path_along_worst_axis_1e-16_ohm_m2": 15.1}, "ground_state": {"method": "r²SCAN", "program": "dft", "energy_above_hull_meV_per_atom": 58, "magnetic_order": "antiferromagnetic", "kind_of_order_is_decided_in_this_method": false}, "notes_on_the_results": {"notes": ["The plasma frequency is 4.20 eV along c, 4.18 along a and 3.79 along b, with a root mean square of 4.06. On their own k-mesh, these sums have 0.57 states per eV and atom at the Fermi level.", "The resistivity times λ is 13.6 × 10⁻¹⁶ Ω m² along a, 14.0 along c and 15.1 along b, with a harmonic mean of 14.2.", "The remaining notes are on the crystal's structure and ground state.", "The magnetic order is undecided, since the lowest states are too close to rank with confidence. DFT often gives a metal weak moments that the real one lacks, so this one's may not be real."]}, "run_times": {"this_property": ["r²SCAN single point with band energies, 27 runs (16 atoms, 420 k-points, spin-polarised): from 57 s (bands at 86 k-points) to 2.4 min (bands at 320 k-points) on 16 vCPUs (AMD EPYC), summing to 42 min.", "BoltzTraP2, band interpolation and Boltzmann transport, 4 runs (16 atoms): from 6 s (28 bands, 86 irreducible k-points) to 29 s (30 bands, 1,713 irreducible k-points) on 4 vCPUs (AMD EPYC), summing to 53 s.", "BoltzTraP2, band interpolation and Boltzmann transport (16 atoms, 30 bands, 4,709 irreducible k-points): 61 s on 32 vCPUs (Intel Xeon).", "Together these used 12 vCPU-hours."]}}